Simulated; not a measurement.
{"formula": "Sc4SbTe3", "space_group": "I4/mmm", "property": "Mössbauer parameters", "of": {"nucleus": "121Sb"}, "method": {"name": "r²SCAN+rVV10", "program": "dft", "known_error": "In our tests its isomer shifts missed 16 measured ones by 0.5 mm/s on average, and its quadrupole couplings missed 83 measured ones of various elements, three of them Sb's, by 10% in the median."}, "notes": ["The parameters are for atoms at rest. Velocities are for the γ ray of 37.13 keV. The coupling is eQVzz, for the ground level's tabulated quadrupole moment Q of −543 mb (Stone, IAEA, INDC(NDS)-0833, 2021).", "The isomer shift is against InSb, from the density at the nucleus by a straight line that is fitted to the measured shifts of 16 sites. In our tests that line put InSb itself at +0.47 mm/s, and not at zero. How well it ranks similar crystals hasn't been tested.", "Spin–orbit coupling is left out, which can move the gradients at and beside Sb and Te. In our tests it moved some heavy elements' by next to nothing, and Bi's in Bi₂Se₃ by over half."], "structure": {"cell": {"a": 5.857, "c": 11.736}, "sites": [["Sc", "4c", 0, 0.5, 0], ["Sc", "4e", 0, 0, 0.2422], ["Sb", "2a", 0, 0, 0], ["Te", "2b", 0, 0, 0.5], ["Te", "4d", 0, 0.5, 0.25]], "relaxed_in": "r²SCAN+rVV10", "starting_structure": "a calculated one from the Alexandria database"}, "values": {"sites": {"Sb": {"isomer_shift_mm_per_s": 1.69, "quadrupole_coupling_mm_per_s": 2.01, "Vzz_1e21_V_per_m2": -4.59, "asymmetry": 0, "Vzz_axis": "along c (towards a neighbouring Sc)"}}}, "ground_state": {"method": "r²SCAN+rVV10", "program": "dft", "energy_above_hull_meV_per_atom": 50, "magnetic_order": "none"}, "notes_on_the_results": {"notes": ["By Löwdin's projections, Sb's valence shell holds 1.59 s and 4.15 p electrons, of which the p orbital along the axis of Vzz holds 1.39 electrons, and the two across it 1.38 each on average. These counts move charge from anions to cations, so they compare only between sites with like neighbours, and to about 0.03 electron. In our tests an imbalance of under 0.2 electron followed the gradient poorly. In a few test crystals an s electron was worth about −19 mm/s of shift, and a p electron +1."]}, "run_times": {"this_property": ["r²SCAN+rVV10 single point with electric field gradients, 2 runs (8 atoms): 10 s (972 k-points) and 13 s (2,025 k-points) on 16 vCPUs (AMD EPYC).", "r²SCAN+rVV10 single point (8 atoms, 432 k-points): 19 s on 4 vCPUs (AMD EPYC).", "Together these used 7.4 vCPU-minutes."]}}